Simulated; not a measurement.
{"formula": "CaMgGe", "space_group": "Pnma", "property": "phonon spectrum", "method": {"name": "harmonic phonons by finite displacements in r²SCAN", "program": "The DFT code for the forces and phonopy 4.13 for the interpolation, with our own scripts for the force constants and sums", "known_error": "In our tests of r²SCAN on insulators without moments, the highest optical frequency at Γ, without any longitudinal shift, was typically 1.3% from the measured one (91 crystals) and the entropy at 298 K 1.2% (62), with nine in ten within about 6 and 4%, but one soft polar mode was 30% too low."}, "notes": ["The force constants are from frozen waves at 8 distinct wavevectors, on a superlattice that is at least 8 Å across.", "On a superlattice under 10 Å across the displacements may be off by 5% or more, since it has few of the long waves on which they rest.", "The sums over the modes are given whether or not the crystal survives to each temperature, and leave out anharmonicity and thermal expansion.", "An instability between the calculated wavevectors could be missed, as could a weak one to a uniform strain.", "The Debye temperature is that of a Debye spectrum with the same mean frequency, and can lie far from the usual one, which rests on the sound waves.", "The dispersion's lines are in the reciprocal axes of the conventional cell, and run from Γ up to the wave that doubles the primitive cell. A point with * is interpolated, which is least sure for the lowest branches, and can make a real mode imaginary. On a superlattice under 10 Å across, a low mode with * can be off by half or more, as one was in our test of HfVGe. Without the LO–TO splitting, its longitudinal modes may be too low at ζ = 0, and any interpolated point is less sure.", "Wavevectors q are in the reciprocal axes of the conventional cell."], "caution": "Some of these results are doubtful; see the notes after them.", "structure": {"cell": {"a": 7.5, "b": 4.439, "c": 8.33}, "sites": [["Ca", "4c", 0.0197, 0.25, 0.1805], ["Mg", "4c", 0.1428, 0.25, 0.5634], ["Ge", "4c", 0.2691, 0.25, 0.8856]], "relaxed_in": "r²SCAN", "starting_structure": "a calculated one from the Materials Project"}, "values": {"has_imaginary_modes": false, "highest_frequency_cm-1": 289, "optical_frequencies_at_gamma_cm-1": [96, 108, 113, 116, 122, 125, 127, 137, 140, 145, 150, 151, 153, 154, 157, 159, 160, 163, 166, 172, 191, 200, 220, 236, 239, 246, 249, 250, 262, 262, 268, 273, 274], "frequencies_at_zone_boundary_cm-1": {"q = (0, 0, 1/2)": [66, 66, 71, 71, 99, 99, 122, 122, 129, 129, 142, 142, 146, 146, 146, 146, 154, 154, 160, 160, 170, 170, 193, 193, 210, 210, 229, 229, 241, 241, 261, 261, 268, 268, 277, 277], "q = (1/2, 0, 0)": [67, 67, 75, 75, 102, 102, 114, 114, 119, 119, 141, 141, 148, 148, 150, 150, 154, 154, 155, 155, 163, 163, 197, 197, 220, 220, 244, 244, 247, 247, 251, 251, 261, 261, 287, 287], "q = (1/2, 0, 1/2)": [88, 88, 93, 93, 97, 97, 102, 102, 132, 132, 132, 132, 145, 145, 149, 149, 158, 158, 159, 159, 171, 171, 181, 181, 210, 210, 234, 234, 244, 244, 259, 259, 267, 267, 281, 281], "q = (0, 1/2, 1/2)": [96, 96, 108, 108, 120, 120, 123, 123, 123, 123, 129, 129, 141, 141, 147, 147, 160, 160, 165, 165, 169, 169, 179, 179, 212, 212, 212, 212, 244, 244, 251, 251, 268, 268, 289, 289], "q = (1/2, 1/2, 0)": [100, 100, 100, 100, 120, 120, 120, 120, 135, 135, 135, 135, 148, 148, 148, 148, 161, 161, 161, 161, 171, 171, 171, 171, 209, 209, 209, 209, 247, 247, 247, 247, 276, 276, 276, 276], "q = (1/2, 1/2, 1/2)": [106, 106, 106, 106, 112, 112, 112, 112, 125, 125, 125, 125, 146, 146, 146, 146, 161, 161, 161, 161, 175, 175, 175, 175, 213, 213, 213, 213, 247, 247, 247, 247, 281, 281, 281, 281], "q = (0, 1/2, 0)": [110, 110, 113, 113, 116, 116, 122, 122, 128, 128, 140, 140, 144, 144, 146, 146, 155, 155, 157, 157, 171, 171, 176, 176, 205, 205, 210, 210, 251, 251, 252, 252, 266, 266, 272, 272]}, "dispersion_cm-1": {"(ζ, 0, 0)": {"ζ = 0": [0, 0, 0, 96, 108, 113, 116, 122, 125, 127, 137, 140, 145, 150, 151, 153, 154, 157, 159, 160, 163, 166, 172, 191, 200, 220, 236, 239, 246, 249, 250, 262, 262, 268, 273, 274], "ζ = 1/4*": [37, 40, 61, 88, 102, 106, 113, 113, 123, 135, 135, 145, 146, 147, 148, 152, 152, 156, 159, 159, 160, 169, 187, 195, 204, 220, 239, 240, 245, 248, 251, 261, 261, 263, 277, 284], "ζ = 1/2": [67, 67, 75, 75, 102, 102, 114, 114, 119, 119, 141, 141, 148, 148, 150, 150, 154, 154, 155, 155, 163, 163, 197, 197, 220, 220, 244, 244, 247, 247, 251, 251, 261, 261, 287, 287]}, "(0, ζ, 0)": {"ζ = 0": [0, 0, 0, 96, 108, 113, 116, 122, 125, 127, 137, 140, 145, 150, 151, 153, 154, 157, 159, 160, 163, 166, 172, 191, 200, 220, 236, 239, 246, 249, 250, 262, 262, 268, 273, 274], "ζ = 1/4*": [66, 70, 87, 113, 117, 118, 121, 125, 130, 131, 134, 135, 141, 144, 149, 150, 152, 153, 153, 156, 166, 177, 178, 181, 207, 217, 221, 222, 248, 252, 254, 258, 263, 264, 269, 275], "ζ = 1/2": [110, 110, 113, 113, 116, 116, 122, 122, 128, 128, 140, 140, 144, 144, 146, 146, 155, 155, 157, 157, 171, 171, 176, 176, 205, 205, 210, 210, 251, 251, 252, 252, 266, 266, 272, 272]}, "(0, 0, ζ)": {"ζ = 0": [0, 0, 0, 96, 108, 113, 116, 122, 125, 127, 137, 140, 145, 150, 151, 153, 154, 157, 159, 160, 163, 166, 172, 191, 200, 220, 236, 239, 246, 249, 250, 262, 262, 268, 273, 274], "ζ = 1/4*": [34, 38, 51, 96, 97, 108, 118, 124, 128, 133, 134, 141, 144, 148, 149, 152, 152, 158, 158, 162, 166, 172, 177, 193, 202, 222, 227, 238, 239, 246, 258, 261, 262, 269, 275, 276], "ζ = 1/2": [66, 66, 71, 71, 99, 99, 122, 122, 129, 129, 142, 142, 146, 146, 146, 146, 154, 154, 160, 160, 170, 170, 193, 193, 210, 210, 229, 229, 241, 241, 261, 261, 268, 268, 277, 277]}}, "density_of_states": {"bin_width_cm-1": 20, "percent_of_modes": [0, 0, 1, 2, 5, 11, 14, 19, 11, 3, 8, 3, 10, 11, 2]}, "mean_frequency_cm-1": 173, "mean_frequency_by_element_cm-1": {"Ca": 160, "Mg": 223, "Ge": 135}, "debye_temperature_of_the_mean_frequency_K": 331, "widest_gap_cm-1": 0, "zero_point_energy_meV_per_atom": 32.1, "vibrational_free_energy_meV_per_atom": {"50 K": 32, "100 K": 29, "200 K": 11, "298 K": -17, "600 K": -146, "1000 K": -376}, "vibrational_entropy_J_per_K_mol_atoms": {"50 K": 2.3, "100 K": 9.7, "200 K": 22.9, "298 K": 31.9, "600 K": 48.8, "1000 K": 61.4}, "isochoric_heat_capacity_J_per_K_mol_atoms": {"50 K": 6.1, "100 K": 15.4, "200 K": 21.7, "298 K": 23.4, "600 K": 24.5, "1000 K": 24.8}, "isochoric_specific_heat_at_298_K_J_per_g_K": 0.513, "mean_on_site_force_constant_N_per_m": {"Ca": 65, "Mg": 75, "Ge": 85}, "rms_displacement_along_one_axis_at_298_K_Å": {"Ca": 0.1, "Mg": 0.098, "Ge": 0.089}, "rms_displacement_along_one_axis_at_0_K_Å": {"Ca": 0.054, "Mg": 0.059, "Ge": 0.044}, "rms_displacement_by_axis_at_298_K_Å": {"Ca": {"a": 0.097, "b": 0.103, "c": 0.099}, "Mg": {"a": 0.102, "b": 0.096, "c": 0.098}, "Ge": {"a": 0.09, "b": 0.086, "c": 0.092}}}, "ground_state": {"method": "r²SCAN", "program": "dft", "energy_above_hull_meV_per_atom": 0, "magnetic_order": "none"}, "notes_on_the_results": {"notes": ["With so small a gap the electrons are smeared by 0.15 eV, as a metal's are, which can put some of them across it.", "The band gap in r²SCAN is too small for Born charges, so the LO–TO splitting is left out near Γ, and the top of each band of modes may be too low. So may the highest frequency, and any gap between the bands may be too wide or not be real.", "The zone's boundary is listed only where a wave doubles the cell. The softest mode there has 55% of its kinetic energy on Ge, 29% on Ca and 16% on Mg, and moves the atoms mostly along a.", "The spectrum has no gap wider than 6 cm⁻¹.", "The remaining notes are on the crystal's structure and ground state.", "Learned potentials relaxed some other structures of this formula and put them higher, and DFT didn't calculate them, so one may still be lower.", "In r²SCAN, a gap as narrow as this crystal's is often half the real one, or less."]}, "run_times": {"this_property": ["r²SCAN single point (12 atoms, 256 k-points): 27 s on 4 vCPUs (AMD EPYC).", "r²SCAN single point, 50 runs: from 21 s (12 atoms, 256 k-points) to 66 s (24 atoms, 128 k-points) on 16 vCPUs (AMD EPYC), summing to 38 min.", "phonopy, phonon spectrum and thermal properties from given force constants (12 atoms): 2 s on 4 vCPUs (AMD EPYC).", "phonopy, phonon density of states from given force constants (12 atoms): 2 s on 4 vCPUs (Intel Xeon).", "phonopy, phonon dispersion from given force constants (12 atoms): 1 s on 4 vCPUs (AMD EPYC).", "Together these used 10 vCPU-hours."]}}